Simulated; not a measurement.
{"formula": "FeNi12Si3", "space_group": "P4/mmm", "property": "relaxed structure and formation energy", "method": {"name": "r²SCAN", "program": "dft", "known_error": "On magnetic metals in our tests, it missed measured formation enthalpies by 0.08 eV per atom and volumes by 2% on average. Its competing phases and elements may have used any of our builds. Put on one zero, their energies agreed within 0.13 meV per atom in nine of ten, but about one magnetic run in fifty ended in another state."}, "notes": ["A learned potential took the relaxation's first steps, and DFT finished it. No distortion of lower symmetry was looked for, except any that an order of spins or orbitals brings, so the crystal may be unstable against one.", "The hull is built from a list of measured and predicted phases of these elements, in the same method. Most of those were relaxed by a learned potential and then loosely by DFT, which in a few left the potential's cell as it was.", "In our tests the cohesive energies of 22 transition metals missed by 0.4 eV per atom on average, and a compound carries its elements' errors in proportion.", "The states at the Fermi level are averaged over about 0.1 eV.", "A label such as Ni1 counts that element's sites, in the structure's order.", "The formation energy is relative to ferromagnetic bcc Fe, ferromagnetic fcc Ni and diamond Si.", "Our list of phases has no other structure of this formula, so none was compared.", "r²SCAN puts the magnetic metals Cr, Fe and Co too low in energy beside many of their compounds, so one that has been made can seem unstable, most of all where that element is among its competing phases. In our tests, the formation energies of CoSb, Co₂P, Zr₂Co, HfCo₂, FeGe, FeSi and Cr₃Si lay about 0.1 to 0.2 eV per atom above measured ones, but those of Pt's alloys with Cr or Fe (CrPt₃, FePt, FePt₃ and Fe₃Pt) lay about as far below.", "r²SCAN can give a metal moments that are too large, or that the real one lacks, and can choose the wrong order."], "caution": "Some of these results are doubtful; see the notes after them.", "values": {"formation_energy_eV_per_atom": -0.348, "energy_above_hull_meV_per_atom": 12, "cohesive_energy_eV_per_atom": 5.0, "band_gap_eV": 0.0, "states_at_fermi_level_per_eV_per_atom": 0.51, "unenhanced_sommerfeld_coefficient_mJ_per_K2_per_mol_of_atoms": 1.21, "density_g_per_cm3": 8.33, "volume_Å3_per_atom": 10.52, "magnetic_order": "ferromagnetic", "kind_of_order_is_decided_in_this_method": false, "net_moment_μB_per_formula_unit": 6.44, "dimensions_of_bonding": 3, "is_polar": false, "nearest_neighbours_Å": {"Ni–Ni": 2.44, "Ni–Si": 2.45, "Fe–Ni": 2.46}, "neighbours": {"Fe": "12 Ni (4 at 2.46 and 8 at 2.48 Å) [cuboctahedron]", "Ni1": "4 Fe at 2.46 Å and 8 Ni at 2.48 Å [cuboctahedron]", "Ni2, Ni3 and Ni5": "8 Ni at 2.44 to 2.46 Å and 4 Si at 2.45 to 2.46 Å [cuboctahedron]", "Ni4": "2 Si at 2.45 Å, 8 Ni (6 at 2.46 and 2 at 2.48 Å) and 2 Fe at 2.48 Å [cuboctahedron]", "Si1 and Si2": "12 Ni at 2.45 to 2.46 Å [cuboctahedron]"}, "shortest_distances_of_other_pairs_Å": {"Si–Si": 3.45, "Fe–Fe": 3.48, "Fe–Si": 3.49}, "lowest_mixture_of_other_formulas": [{"formula": "Ni3Si", "space_group": "Pm-3m", "share_of_atoms": 0.75, "formation_energy_eV_per_atom": -0.437, "structure_is_from": "the Materials Project"}, {"formula": "FeNi3", "space_group": "Pm-3m", "share_of_atoms": 0.25, "formation_energy_eV_per_atom": -0.13, "structure_is_from": "the Materials Project"}], "energy_above_that_mixture_meV_per_atom": 12}, "structure": {"cell": {"a": 3.482, "c": 13.887}, "sites": [["Fe", "1a", 0, 0, 0], ["Ni", "1c", 0.5, 0.5, 0], ["Ni", "1d", 0.5, 0.5, 0.5], ["Ni", "2h", 0.5, 0.5, 0.2522], ["Ni", "4i", 0, 0.5, 0.1273], ["Ni", "4i", 0, 0.5, 0.3757], ["Si", "1b", 0, 0, 0.5], ["Si", "2g", 0, 0, 0.2515]], "relaxed_in": "r²SCAN", "before_relaxation": {"source": "a calculated one from the Alexandria database", "space_group": "P4/mmm", "cell": {"a": 3.519, "c": 14.032}, "sites": [["Fe", "1a", 0, 0, 0], ["Ni", "1c", 0.5, 0.5, 0], ["Ni", "1d", 0.5, 0.5, 0.5], ["Ni", "2h", 0.5, 0.5, 0.2519], ["Ni", "4i", 0, 0.5, 0.1269], ["Ni", "4i", 0, 0.5, 0.3755], ["Si", "1b", 0, 0, 0.5], ["Si", "2g", 0, 0, 0.2504]]}}, "notes_on_the_results": {"notes": ["The relaxed crystal is itself among the listed phases, one from Alexandria.", "The magnetic order is undecided, since the lowest states are too close to rank with confidence."]}, "run_times": {"relaxation_and_ground_state": ["The learned potential PET-OMat, first guess at the structure, which DFT may not use (16 atoms): 7 s on 4 vCPUs (AMD EPYC).", "r²SCAN single point, 6 runs (16 atoms): from 13 s (50 k-points, spin-polarised) to 37 s (196 k-points, spin-polarised, light settings) on 4 vCPUs (Intel Xeon), summing to 2.7 min.", "r²SCAN single point, 10 runs (spin-polarised): from 18 s (32 atoms, 100 k-points, light settings) to 2.5 min (32 atoms, 784 k-points) on 16 vCPUs (Intel Xeon), summing to 11 min.", "r²SCAN relaxation (16 atoms, 256 k-points, spin-polarised, 6 steps): 26 s on 16 vCPUs (Intel Xeon).", "r²SCAN single point with band energies (16 atoms, 1,568 k-points, bands at 141 k-points, spin-polarised): 79 s on 16 vCPUs (Intel Xeon).", "Together these used 3.5 vCPU-hours."]}}